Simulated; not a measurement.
{"formula": "LiAgCuCl4", "space_group": "Imma", "property": "band gap", "method": {"name": "HSE06, without phonons or spin–orbit coupling", "program": "dft", "known_error": "In our tests on 44 magnetic insulators of 3d metals, HSE06 missed the measured gap, mostly an edge of absorption, by 0.7 eV on average, and was usually too wide."}, "notes": ["Whether the gap is direct is judged in the zone of the magnetic cell, which is twice as large as the crystal's primitive cell and folds its bands.", "The remaining notes are on the crystal's structure and ground state.", "r²SCAN binds monovalent Cu in halides too weakly against divalent Cu and the metal, by 0.3 to 0.5 eV for each Cu atom in our tests against measurement. So it makes the real CuCl, CuBr and CuI unstable, and halides with less Cu too stable.", "r²SCAN can choose the wrong magnetic order, or give one to a crystal that really has none."], "values": {"band_gap_eV": 1.93, "gap_type": "direct", "least_direct_gap_eV": 1.93, "sizes_of_the_largest_moments_within_atomic_spheres_μB": {"Cu": 0.69}}, "structure": {"cell": {"a": 7.699, "b": 7.761, "c": 9.899}, "sites": [["Li", "4c", 0.25, 0.25, 0.25], ["Ag", "4e", 0, 0.25, 0.6385], ["Cu", "4a", 0, 0, 0], ["Cl", "8h", 0, 0.029, 0.2278], ["Cl", "8i", 0.2201, 0.25, -0.0029]], "relaxed_in": "r²SCAN", "starting_structure": "a calculated one from the Alexandria database"}, "ground_state": {"method": "r²SCAN", "program": "dft", "energy_above_hull_meV_per_atom": 37, "band_gap_eV": 0.38, "magnetic_order": "antiferromagnetic"}, "run_times": {"this_property": ["HSE06 single point with band energies (28 atoms, 3×3×3 k-mesh, bands at 7 k-points, spin-polarised): 54 s on 32 vCPUs (Intel Xeon)."]}}